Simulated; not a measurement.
{"formula": "CuAlTe2", "space_group": "I-42d", "property": "each d shell's own U and V, and the gap and moments with them", "method": {"name": "linear response for U and V, starting from the crystal as relaxed in r²SCAN+rVV10", "program": "dft", "settings": {"element": "Cu"}, "run_in": "PBEsol+U+V", "as_run": ["Linear response in the DFT code, in PBEsol, gives this crystal no U. Cu has a full d shell, with every orbital at least 97% filled, and a full shell barely responds to a shift of its levels, so that a U from it would mean nothing."], "in_general": "U, the repulsion within a d shell, and V, that with the ligands' p shells, come from their occupations' response to shifted levels, self-consistently in PBEsol, on the ground state's structure and magnetic order. A U belongs to its functional and orbitals, here the 2+ ions'. Gaps missed measured ones by 0.7 eV on average. A 3d oxide's valence top can be falsely O p, as in LiCoO₂. The DFT code calculates the states, their responses and each U and V. Our own scripts take means, gaps and orbitals' shares from its outputs, and the middle of any V that it gives only as a range."}, "values": {"mean_U_by_linear_response_in_eV": null, "mean_V_to_the_ligands_by_linear_response_in_eV": null, "band_gap_by_PBEsol+U+V_in_eV": null, "largest_moment_of_an_atom_by_PBEsol+U+V_in_μB": null, "d_share_of_the_valence-band_top_by_PBEsol+U+V_in_%": null}, "structure": {"cell": {"a": 6.014, "c": 11.955}, "sites": [["Cu", "4a", 0, 0, 0], ["Al", "4b", 0, 0, 0.5], ["Te", "8d", 0.2408, 0.25, 0.125]], "relaxed_in": "r²SCAN+rVV10", "starting_structure": "a calculated one from the Materials Project"}, "notes_on_the_results": {"notes": ["Linear response in the DFT code, in PBEsol, gives this crystal no U. Cu has a full d shell, with every orbital at least 97% filled, and a full shell barely responds to a shift of its levels, so that a U from it would mean nothing."]}, "run_times": {"this_calculation": ["PBEsol+U+V ground state (8 atoms, 2×2×2 k-mesh): 2 s on 16 vCPUs (AMD EPYC)."]}}